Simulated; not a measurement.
{"formula": "CrB", "space_group": "Cmcm", "property": "dilute substitutional solute", "of": {"solute": "Cu"}, "method": {"name": "r²SCAN supercell, relaxed in a fixed cell and corrected for its strain", "program": "dft", "known_error": "In pure non-magnetic metals, plain r²SCAN missed 22 measured heats of solution by 0.13 eV on average and up to 0.5, 32 changes of volume by 0.6 Å³ and up to 3.8, with transition metals' the worst, and 18 bindings with a vacancy by 0.07 eV and up to 0.2, and all three heats at saturation were 0.3 to 0.7 eV too high; no compound was checked; no magnet was checked in this functional."}, "notes": ["One atom of Cu took the place of one of Cr or B in an antiferromagnetic supercell of 96 atoms that repeats every 9.7 Å, and the atoms were relaxed in the fixed cell. Each of two unlike sites was calculated.", "The remaining notes are on the crystal's structure and ground state.", "A real form can lie above another if it is made at high pressure or temperature. DFT can also misrank two forms, as r²SCAN puts rutile above anatase, and hcp Co above bcc.", "r²SCAN puts the magnetic metals Cr, Fe and Co too low in energy beside many of their compounds, so one that has been made can seem unstable, most of all where that element is among its competing phases."], "caution": "Some of these results are doubtful; see the notes after them.", "values": {"heat_of_solution_from_its_element_eV": null, "heat_of_solution_at_saturation_eV": null, "change_of_volume_Å3_per_solute_atom": null}, "structure": {"cell": {"a": 2.905, "b": 7.815, "c": 2.912}, "sites": [["Cr", "4c", 0, 0.1453, 0.25], ["B", "4c", 0, 0.4351, 0.25]], "relaxed_in": "r²SCAN", "starting_structure": "a measured one from the Crystallography Open Database"}, "ground_state": {"method": "r²SCAN", "program": "dft", "energy_above_hull_meV_per_atom": 7, "magnetic_order": "antiferromagnetic"}, "notes_on_the_results": {"notes": ["With the Cu on Cr, a check fails. It changes the moments of atoms over 5.1 Å away by up to 1.6 μB, so the supercell has left the crystal's magnetic state. So the numbers below are only as calculated, and none counts as a value.", "Its heat of solution on Cr is 1.06 eV, counted from fcc Cu (space group Fm-3m). That is for the growth of the host that favours the solute most, with a chemical potential, counted from the element at 0 K, of −0.62 eV for Cr, in equilibrium with solid CrB₂ from the Materials Project. The heat would be 3.05 eV on B, in the growth that favours each. So those differences needn't be site preferences. The Cu prefers the site of Cr to that of B by 2.61 eV where the host is grown poorest in Cr, and the site of Cr to that of B by 1.38 eV where it is poorest in B. None of the compounds of Cu that were calculated would form first in that growth, so the heat at saturation is the same. The higher the heat at saturation, the less dissolves.", "With the Cu on Cr, relaxing moves the nearest atoms: 7 B by 0.01 Å outwards. The Cu ends 0.04 Å off the site, and as nearest neighbours has 7 B at 2.17 to 2.25 Å. By the cell's stress and the host's bulk modulus, each atom of Cu would swell the crystal by 3.1 Å³, or 38% of a mean atom's volume. The Cu itself has next to no moment. The cell has a net moment of 2.07 μB.", "With the Cu on B, a check fails. It changes the moments of atoms over 5.1 Å away by up to 1.2 μB, so the supercell has left the crystal's magnetic state. That bears only on a much dearer site's figure.", "No site between the atoms was calculated. Each cell was relaxed again after the Cu had been pushed 0.3 Å off its place, so that no symmetry could hold it. That lowered the cell's energy by 0.11 eV for the lone Cu on Cr, and the results above are for that form. A lower form may still have been missed. Zero-point motion and the entropy of vibrations are left out.", "The remaining notes are on the crystal's structure and ground state.", "The crystal lies 7 meV per atom above another structure of this formula, one from the Materials Project in space group I4_1/amd.", "DFT often gives a metal weak moments that the real one lacks, so this one's may not be real."]}, "run_times": {"this_property": ["Choice of a supercell: 2 s on 16 vCPUs (AMD EPYC).", "r²SCAN single point (8 atoms, 2,304 k-points, spin-polarised): 60 s on 16 vCPUs (AMD EPYC).", "r²SCAN single point, 11 runs (spin-polarised): from 46 s (8 atoms, 2,304 k-points) to 27 min (96 atoms, 192 k-points) on 16 vCPUs (AMD EPYC), summing to 95 min.", "r²SCAN relaxation in a fixed cell, 7 runs (96 atoms, 3×3×3 k-mesh, spin-polarised): from 6.3 min (4 steps) to 28 min (10 steps) on 16 vCPUs (AMD EPYC), summing to 1.8 h.", "Together these used 55 vCPU-hours.", "Its runs, timed or not, include those on the perfect crystal, but not any shared ones behind its elements' energies and its competing phases."]}}